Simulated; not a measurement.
{"material": "monolayer GaSe on Sn(101)", "family": "contacts to monolayer semiconductors", "design": {"channel": "GaSe", "contact": "Sn", "face": "(101)"}, "system": "monolayer GaSe on Sn(101)", "channel": "GaSe", "contact": "Sn", "contact_structure": "white tin", "contact_face": "(101)", "method": "One unstrained sheet on a slab of the contact, relaxed in r²SCAN+rVV10 by our DFT code, with 0.1 eV of Gaussian smearing, from a structure that the learned potential PET-MAD had chosen and relaxed. The free sheet's HSE06 band edges, with spin–orbit shifts from r²SCAN in VASP, are placed by the electrostatic potential at the sheet's innermost atoms. The values are the cells' weighted mean.", "check_against_measurements": {"summary": "Against published spectra of 18 monolayers on clean conductors (such as those of Bruix et al.), hole barriers were 0.20 eV off (root mean square, and 0.64 at worst), and the change from one channel to another 0.13 eV off, while three monolayer transistors' electron barriers (Xing et al. and Liu et al.) were 0.16 to 0.63 eV under the calculated ones. The change from one contact to another is much less sure: in those spectra it was 0.23 eV off, no better than predicting no change (0.20), and in devices, mostly of thicker flakes that were calculated as one sheet, it was 0.34 eV off against 0.42, a gain that rests on one laboratory's series, with only 5 of 14 large calculated changes measured at half their size or more. One more measured contact gave no result, as its relaxation didn't settle. A later comparison, with one spectrum each of MoSSe, WSSe, PtTe₂, phosphorene, arsenene and PbI₂ (such as that of Sakano et al.), was worse: their hole barriers were 0.38 eV off (0.73 for phosphorene), and a change of channel 0.41 eV, against 0.73 for predicting none. Beyond those, only the dichalcogenides of Mo and W, PtSe₂, InSe and GaSe were compared. The other properties, the metallic compounds and most of the other contacts weren't.", "properties": {"electron barrier": {"bar": "missed, with an error of 0.23 eV in a change of contact in spectra, against 0.20 for predicting no change, though it met the bar in devices and, over all the spectra, for a change of channel", "least_change_taken_as_resolved": "0.45 eV"}, "hole barrier": {"bar": "missed, with an error of 0.23 eV in a change of contact in spectra, against 0.20 for predicting no change, though it met the bar in devices and, over all the spectra, for a change of channel", "least_change_taken_as_resolved": "0.45 eV"}}, "failed": {"a barrier's change between two contacts, against spectra": "an error in a change of 0.23 eV, against a bar of 0.40 and 0.20 for predicting no change, though it beat that against devices"}}, "limits": "This is an ideal, clean and static contact to an undoped sheet, unlike a metal that is evaporated straight onto one. The free sheet's edges are moved rigidly, which leaves out the contact's screening of the gap and the mixing of their states. Barriers read from transistors can be far lower. Only pure Fe, Co and Ni have spin, and no charge density wave is looked for, though a contact's free top layer can relax into one. The sheet can shift one thin slab's work function by up to about 0.3 eV.", "definitions": "The electron barrier is the sheet's conduction edge less the Fermi level, and the hole barrier the Fermi level less its valence edge. The spacing is between the two facing planes of atoms. The work of separation parts the two without letting either relax.", "free_sheet": {"structure": "GaSe type", "lattice_A": [3.75, 3.75], "ionisation_energy_eV": 6.312, "electron_affinity_eV": 3.324}, "values": {"electron_barrier_eV": 0.76, "hole_barrier_eV": 2.228, "work_function_of_slab_underside_eV": 4.141, "vacuum_level_change_on_adding_sheet_eV": -0.049, "rigid_work_of_separation_J_per_m2": 0.287, "spacing_between_outer_planes_A": 3.386}, "cells": [{"contact_thickness": "8 planes", "contact_strains": [0.0159, 0.0005], "area_A2": 158.34, "weight": 0.5, "values": {"electron_barrier_eV": 0.823, "hole_barrier_eV": 2.165, "work_function_of_slab_underside_eV": 4.198, "vacuum_level_change_on_adding_sheet_eV": -0.043, "rigid_work_of_separation_J_per_m2": 0.276, "spacing_between_outer_planes_A": 3.414}, "largest_force_eV_per_A": 0.019, "structure_from_learned_potential": {"cell_A": [[-3.75, 12.991, 0.0], [-9.376, -9.743, 0.0], [0.0, 0.0, 30.719]], "symbols": ["Ga", "Ga", "Se", "Se", "Ga", "Ga", "Se", "Se", "Ga", "Ga", "Se", "Se", "Ga", "Ga", "Se", "Se", "Ga", "Ga", "Se", "Se", "Ga", "Ga", "Se", "Se", "Ga", "Ga", "Se", "Se", "Ga", "Ga", "Se", "Se", "Ga", "Ga", "Se", "Se", "Ga", "Ga", "Se", "Se", "Ga", "Ga", "Se", "Se", "Ga", "Ga", "Se", "Se", "Ga", "Ga", "Se", "Se", "Sn", "Sn", "Sn", "Sn", "Sn", "Sn", "Sn", "Sn", "Sn", "Sn", "Sn", "Sn", "Sn", "Sn", "Sn", "Sn", "Sn", "Sn", "Sn", "Sn", "Sn", "Sn", "Sn", "Sn", "Sn", "Sn", "Sn", "Sn", "Sn", "Sn", "Sn", "Sn", "Sn", "Sn", "Sn", "Sn", "Sn", "Sn", "Sn", "Sn", "Sn", "Sn", "Sn", "Sn", "Sn", "Sn", "Sn", "Sn", "Sn", "Sn", "Sn", "Sn", "Sn", "Sn", "Sn", "Sn", "Sn", "Sn", "Sn", "Sn", "Sn", "Sn", "Sn", "Sn"], "positions_A": [[-13.404, -2.245, 22.529], [-13.4, -2.245, 20.081], [-13.409, -0.079, 23.697], [-13.395, -0.075, 18.912], [-15.282, 1.005, 22.524], [-15.283, 1.006, 20.074], [-15.281, 3.165, 23.706], [-15.283, 3.17, 18.901], [-17.156, 4.247, 22.539], [-17.155, 4.236, 20.093], [-17.153, 6.415, 23.706], [-17.16, 6.413, 18.934], [-11.532, 1.009, 22.541], [-11.531, 1.014, 20.094], [-11.532, 3.17, 23.716], [-11.526, 3.175, 18.915], [-13.407, 4.248, 22.539], [-13.41, 4.239, 20.092], [-13.403, 6.418, 23.7], [-13.405, 6.41, 18.923], [-15.281, 7.5, 22.537], [-15.277, 7.5, 20.09], [-15.28, 9.666, 23.703], [-15.278, 9.659, 18.902], [-9.657, 4.254, 22.551], [-9.661, 4.256, 20.105], [-9.653, 6.424, 23.708], [-9.652, 6.41, 18.912], [-11.527, 7.5, 22.53], [-11.525, 7.498, 20.082], [-11.528, 9.664, 23.7], [-11.53, 9.655, 18.892], [-13.404, 10.74, 22.529], [-13.4, 10.733, 20.082], [-13.409, 12.907, 23.703], [-13.402, 12.913, 18.932], [-5.906, 4.254, 22.549], [-5.906, 4.258, 20.104], [-5.903, 6.424, 23.706], [-5.902, 6.413, 18.913], [-7.779, 7.499, 22.53], [-7.779, 7.502, 20.082], [-7.78, 9.667, 23.693], [-7.776, 9.663, 18.895], [-9.657, 10.742, 22.522], [-9.657, 10.736, 20.072], [-9.654, 12.904, 23.704], [-9.664, 12.911, 18.918], [-11.531, 13.996, 22.552], [-11.528, 13.995, 20.108], [-11.53, 16.162, 23.719], [-11.532, 16.164, 18.936], [-9.299, -5.428, 15.515], [-9.059, -0.959, 15.515], [-8.82, 3.496, 15.517], [-4.858, -5.024, 15.503], [-4.593, -0.545, 15.547], [-4.365, 3.912, 15.52], [-4.152, 8.372, 15.498], [-0.143, -0.149, 15.532], [-6.2, 6.243, 15.187], [-5.943, 10.722, 15.152], [-1.97, 2.18, 15.156], [-11.101, -3.076, 15.185], [-10.868, 1.375, 15.155], [-10.657, 5.826, 15.173], [-6.636, -2.664, 15.169], [-6.406, 1.787, 15.15], [-8.08, -4.173, 12.873], [-7.846, 0.292, 12.873], [-7.611, 4.758, 12.873], [-3.627, -3.767, 12.873], [-3.392, 0.698, 12.873], [-3.158, 5.164, 12.873], [-2.923, 9.63, 12.873], [-8.314, -8.639, 12.873], [-5.001, 7.47, 12.554], [-1.017, -1.055, 12.554], [-10.158, -6.333, 12.554], [-9.924, -1.867, 12.554], [-9.689, 2.598, 12.554], [-5.704, -5.927, 12.554], [-5.47, -1.461, 12.554], [-5.236, 3.004, 12.554], [-7.019, -3.069, 9.988], [-6.784, 1.397, 9.988], [-6.55, 5.863, 9.988], [-2.565, -2.663, 9.988], [-2.331, 1.803, 9.988], [-2.097, 6.269, 9.988], [-11.238, 0.991, 9.988], [-7.253, -7.534, 9.988], [-3.94, 8.575, 9.643], [-9.331, -9.694, 9.643], [-9.097, -5.229, 9.643], [-8.862, -0.763, 9.643], [-8.628, 3.703, 9.643], [-4.643, -4.823, 9.643], [-4.409, -0.357, 9.643], [-4.174, 4.109, 9.643], [-5.958, -1.964, 7.365], [-5.723, 2.501, 7.365], [-5.489, 6.967, 7.365], [-1.504, -1.558, 7.365], [-1.27, 2.907, 7.365], [-10.411, -2.37, 7.365], [-10.177, 2.095, 7.365], [-6.192, -6.43, 7.365], [-2.879, 9.679, 7.0], [-8.27, -8.59, 7.0], [-8.036, -4.124, 7.0], [-7.801, 0.342, 7.0], [-7.567, 4.807, 7.0], [-3.582, -3.718, 7.0], [-3.348, 0.748, 7.0], [-3.113, 5.213, 7.0]]}, "structure_after_dft": {"cell_A": [[-3.75, 12.991, 0.0], [-9.376, -9.743, 0.0], [0.0, 0.0, 30.719]], "symbols": ["Ga", "Ga", "Se", "Se", "Ga", "Ga", "Se", "Se", "Ga", "Ga", "Se", "Se", "Ga", "Ga", "Se", "Se", "Ga", "Ga", "Se", "Se", "Ga", "Ga", "Se", "Se", "Ga", "Ga", "Se", "Se", "Ga", "Ga", "Se", "Se", "Ga", "Ga", "Se", "Se", "Ga", "Ga", "Se", "Se", "Ga", "Ga", "Se", "Se", "Ga", "Ga", "Se", "Se", "Ga", "Ga", "Se", "Se", "Sn", "Sn", "Sn", "Sn", "Sn", "Sn", "Sn", "Sn", "Sn", "Sn", "Sn", "Sn", "Sn", "Sn", "Sn", "Sn", "Sn", "Sn", "Sn", "Sn", "Sn", "Sn", "Sn", "Sn", "Sn", "Sn", "Sn", "Sn", "Sn", "Sn", "Sn", "Sn", "Sn", "Sn", "Sn", "Sn", "Sn", "Sn", "Sn", "Sn", "Sn", "Sn", "Sn", "Sn", "Sn", "Sn", "Sn", "Sn", "Sn", "Sn", "Sn", "Sn", "Sn", "Sn", "Sn", "Sn", "Sn", "Sn", "Sn", "Sn", "Sn", "Sn", "Sn", "Sn"], "positions_A": [[-13.403, -2.246, 22.511], [-13.402, -2.244, 20.078], [-13.413, -0.081, 23.671], [-13.4, -0.072, 18.918], [-15.284, 1.005, 22.506], [-15.288, 1.01, 20.071], [-15.282, 3.161, 23.686], [-15.284, 3.175, 18.906], [-17.157, 4.242, 22.527], [-17.156, 4.234, 20.096], [-17.15, 6.41, 23.683], [-17.159, 6.409, 18.946], [-11.535, 1.009, 22.526], [-11.534, 1.018, 20.095], [-11.531, 3.167, 23.698], [-11.526, 3.176, 18.919], [-13.405, 4.241, 22.527], [-13.408, 4.236, 20.095], [-13.401, 6.414, 23.675], [-13.404, 6.405, 18.936], [-15.278, 7.498, 22.521], [-15.277, 7.499, 20.09], [-15.279, 9.665, 23.675], [-15.285, 9.656, 18.906], [-9.654, 4.246, 22.537], [-9.658, 4.249, 20.107], [-9.652, 6.421, 23.679], [-9.653, 6.406, 18.93], [-11.527, 7.5, 22.515], [-11.527, 7.501, 20.084], [-11.529, 9.665, 23.672], [-11.534, 9.653, 18.888], [-13.404, 10.739, 22.505], [-13.404, 10.735, 20.069], [-13.412, 12.901, 23.675], [-13.408, 12.918, 18.935], [-5.904, 4.249, 22.536], [-5.905, 4.254, 20.107], [-5.903, 6.422, 23.679], [-5.906, 6.41, 18.924], [-7.778, 7.502, 22.513], [-7.779, 7.505, 20.081], [-7.783, 9.667, 23.669], [-7.778, 9.662, 18.892], [-9.657, 10.74, 22.499], [-9.66, 10.737, 20.061], [-9.658, 12.898, 23.678], [-9.665, 12.916, 18.921], [-11.534, 13.994, 22.534], [-11.53, 13.994, 20.104], [-11.528, 16.157, 23.698], [-11.529, 16.162, 18.943], [-9.274, -5.398, 15.505], [-9.014, -0.932, 15.51], [-8.803, 3.517, 15.497], [-4.83, -5.003, 15.499], [-4.558, -0.522, 15.524], [-4.343, 3.938, 15.506], [-4.117, 8.391, 15.497], [-0.125, -0.133, 15.511], [-6.139, 6.302, 15.17], [-5.887, 10.76, 15.163], [-1.913, 2.24, 15.167], [-11.037, -3.015, 15.176], [-10.814, 1.42, 15.167], [-10.601, 5.884, 15.169], [-6.575, -2.614, 15.168], [-6.354, 1.839, 15.169], [-8.08, -4.173, 12.861], [-7.846, 0.292, 12.861], [-7.611, 4.758, 12.861], [-3.627, -3.767, 12.861], [-3.392, 0.698, 12.861], [-3.158, 5.164, 12.861], [-2.923, 9.63, 12.861], [-8.314, -8.639, 12.861], [-5.001, 7.47, 12.531], [-1.017, -1.055, 12.531], [-10.158, -6.333, 12.531], [-9.924, -1.867, 12.531], [-9.689, 2.598, 12.531], [-5.704, -5.927, 12.531], [-5.47, -1.461, 12.531], [-5.236, 3.004, 12.531], [-7.019, -3.069, 10.01], [-6.784, 1.397, 10.01], [-6.55, 5.863, 10.01], [-2.565, -2.663, 10.01], [-2.331, 1.803, 10.01], [-2.097, 6.269, 10.01], [-11.238, 0.991, 10.01], [-7.253, -7.534, 10.01], [-3.94, 8.575, 9.676], [-9.331, -9.694, 9.676], [-9.097, -5.229, 9.676], [-8.862, -0.763, 9.676], [-8.628, 3.703, 9.676], [-4.643, -4.823, 9.676], [-4.409, -0.357, 9.676], [-4.174, 4.109, 9.676], [-5.958, -1.964, 7.37], [-5.723, 2.501, 7.37], [-5.489, 6.967, 7.37], [-1.504, -1.558, 7.37], [-1.27, 2.907, 7.37], [-10.411, -2.37, 7.37], [-10.177, 2.095, 7.37], [-6.192, -6.43, 7.37], [-2.879, 9.679, 7.031], [-8.27, -8.59, 7.031], [-8.036, -4.124, 7.031], [-7.801, 0.342, 7.031], [-7.567, 4.807, 7.031], [-3.582, -3.718, 7.031], [-3.348, 0.748, 7.031], [-3.113, 5.213, 7.031]]}}, {"contact_thickness": "10 planes", "contact_strains": [0.0159, 0.0005], "area_A2": 158.34, "weight": 0.5, "values": {"electron_barrier_eV": 0.697, "hole_barrier_eV": 2.291, "work_function_of_slab_underside_eV": 4.083, "vacuum_level_change_on_adding_sheet_eV": -0.055, "rigid_work_of_separation_J_per_m2": 0.298, "spacing_between_outer_planes_A": 3.358}, "largest_force_eV_per_A": 0.039, "structure_from_learned_potential": {"cell_A": [[-3.75, 12.991, 0.0], [-9.376, -9.743, 0.0], [0.0, 0.0, 33.423]], "symbols": ["Ga", "Ga", "Se", "Se", "Ga", "Ga", "Se", "Se", "Ga", "Ga", "Se", "Se", "Ga", "Ga", "Se", "Se", "Ga", "Ga", "Se", "Se", "Ga", "Ga", "Se", "Se", "Ga", "Ga", "Se", "Se", "Ga", "Ga", "Se", "Se", "Ga", "Ga", "Se", "Se", "Ga", "Ga", "Se", "Se", "Ga", "Ga", "Se", "Se", "Ga", "Ga", "Se", "Se", "Ga", "Ga", "Se", "Se", "Sn", "Sn", "Sn", "Sn", "Sn", "Sn", "Sn", "Sn", "Sn", "Sn", "Sn", "Sn", "Sn", "Sn", "Sn", "Sn", "Sn", "Sn", "Sn", "Sn", "Sn", "Sn", "Sn", "Sn", "Sn", "Sn", "Sn", "Sn", "Sn", "Sn", "Sn", "Sn", "Sn", "Sn", "Sn", "Sn", "Sn", "Sn", "Sn", "Sn", "Sn", "Sn", "Sn", "Sn", "Sn", "Sn", "Sn", "Sn", "Sn", "Sn", "Sn", "Sn", "Sn", "Sn", "Sn", "Sn", "Sn", "Sn", "Sn", "Sn", "Sn", "Sn", "Sn", "Sn", "Sn", "Sn", "Sn", "Sn", "Sn", "Sn", "Sn", "Sn", "Sn", "Sn", "Sn", "Sn", "Sn", "Sn", "Sn", "Sn"], "positions_A": [[-16.182, -3.931, 25.247], [-16.183, -3.924, 22.8], [-16.182, -1.77, 26.423], [-16.177, -1.763, 21.621], [-18.055, -0.689, 25.247], [-18.06, -0.697, 22.802], [-18.054, 1.481, 26.406], [-18.054, 1.471, 21.625], [-19.93, 2.562, 25.236], [-19.927, 2.564, 22.787], [-19.93, 4.725, 26.409], [-19.928, 4.72, 21.596], [-14.306, -0.684, 25.259], [-14.311, -0.682, 22.814], [-14.303, 1.486, 26.416], [-14.301, 1.471, 21.617], [-16.177, 2.561, 25.236], [-16.174, 2.56, 22.788], [-16.176, 4.726, 26.405], [-16.178, 4.715, 21.59], [-18.054, 5.798, 25.234], [-18.05, 5.785, 22.786], [-18.058, 7.967, 26.405], [-18.053, 7.969, 21.637], [-12.429, 2.561, 25.236], [-12.429, 2.563, 22.79], [-12.429, 4.729, 26.4], [-12.423, 4.722, 21.595], [-14.305, 5.803, 25.226], [-14.306, 5.794, 22.775], [-14.304, 7.966, 26.407], [-14.309, 7.97, 21.619], [-16.18, 9.056, 25.253], [-16.178, 9.053, 22.807], [-16.179, 11.221, 26.423], [-16.186, 11.223, 21.639], [-8.677, 2.557, 25.234], [-8.673, 2.553, 22.786], [-8.683, 4.725, 26.401], [-8.671, 4.727, 21.616], [-10.556, 5.81, 25.23], [-10.559, 5.812, 22.78], [-10.555, 7.97, 26.412], [-10.554, 7.977, 21.604], [-12.43, 9.053, 25.245], [-12.428, 9.041, 22.798], [-12.426, 11.22, 26.41], [-12.437, 11.218, 21.634], [-14.307, 12.306, 25.254], [-14.308, 12.311, 22.808], [-14.303, 14.475, 26.412], [-14.304, 14.466, 21.615], [-9.209, -5.347, 18.375], [-8.979, -0.903, 18.341], [-8.778, 3.566, 18.294], [-4.757, -4.951, 18.348], [-4.544, -0.494, 18.334], [-4.3, 3.992, 18.345], [-4.054, 8.433, 18.323], [-0.106, -0.088, 18.299], [-6.088, 6.336, 17.854], [-5.884, 10.783, 17.876], [-1.86, 2.3, 17.869], [-11.003, -3.005, 17.852], [-10.801, 1.453, 17.894], [-10.541, 5.94, 17.853], [-6.569, -2.605, 17.861], [-6.321, 1.886, 17.888], [-8.08, -4.173, 15.716], [-7.846, 0.292, 15.716], [-7.611, 4.758, 15.716], [-3.627, -3.767, 15.716], [-3.392, 0.698, 15.716], [-3.158, 5.164, 15.716], [-2.923, 9.63, 15.716], [-8.314, -8.639, 15.716], [-5.001, 7.47, 15.206], [-1.017, -1.055, 15.206], [-10.158, -6.333, 15.206], [-9.924, -1.867, 15.206], [-9.689, 2.598, 15.206], [-5.704, -5.927, 15.206], [-5.47, -1.461, 15.206], [-5.236, 3.004, 15.206], [-7.019, -3.069, 12.936], [-6.784, 1.397, 12.936], [-6.55, 5.863, 12.936], [-2.565, -2.663, 12.936], [-2.331, 1.803, 12.936], [-2.097, 6.269, 12.936], [-11.238, 0.991, 12.936], [-7.253, -7.534, 12.936], [-3.94, 8.575, 12.412], [-9.331, -9.694, 12.412], [-9.097, -5.229, 12.412], [-8.862, -0.763, 12.412], [-8.628, 3.703, 12.412], [-4.643, -4.823, 12.412], [-4.409, -0.357, 12.412], [-4.174, 4.109, 12.412], [-5.958, -1.964, 10.121], [-5.723, 2.501, 10.121], [-5.489, 6.967, 10.121], [-1.504, -1.558, 10.121], [-1.27, 2.907, 10.121], [-10.411, -2.37, 10.121], [-10.177, 2.095, 10.121], [-6.192, -6.43, 10.121], [-2.879, 9.679, 9.627], [-8.27, -8.59, 9.627], [-8.036, -4.124, 9.627], [-7.801, 0.342, 9.627], [-7.567, 4.807, 9.627], [-3.582, -3.718, 9.627], [-3.348, 0.748, 9.627], [-3.113, 5.213, 9.627], [-4.896, -0.86, 7.458], [-4.662, 3.606, 7.458], [-4.428, 8.072, 7.458], [-0.443, -0.454, 7.458], [-9.584, -5.732, 7.458], [-9.35, -1.266, 7.458], [-9.116, 3.2, 7.458], [-5.131, -5.326, 7.458], [-11.193, 1.04, 7.0], [-7.209, -7.485, 7.0], [-6.974, -3.02, 7.0], [-6.74, 1.446, 7.0], [-6.506, 5.912, 7.0], [-2.521, -2.614, 7.0], [-2.286, 1.852, 7.0], [-2.052, 6.318, 7.0]]}, "structure_after_dft": {"cell_A": [[-3.75, 12.991, 0.0], [-9.376, -9.743, 0.0], [0.0, 0.0, 33.423]], "symbols": ["Ga", "Ga", "Se", "Se", "Ga", "Ga", "Se", "Se", "Ga", "Ga", "Se", "Se", "Ga", "Ga", "Se", "Se", "Ga", "Ga", "Se", "Se", "Ga", "Ga", "Se", "Se", "Ga", "Ga", "Se", "Se", "Ga", "Ga", "Se", "Se", "Ga", "Ga", "Se", "Se", "Ga", "Ga", "Se", "Se", "Ga", "Ga", "Se", "Se", "Ga", "Ga", "Se", "Se", "Ga", "Ga", "Se", "Se", "Sn", "Sn", "Sn", "Sn", "Sn", "Sn", "Sn", "Sn", "Sn", "Sn", "Sn", "Sn", "Sn", "Sn", "Sn", "Sn", "Sn", "Sn", "Sn", "Sn", "Sn", "Sn", "Sn", "Sn", "Sn", "Sn", "Sn", "Sn", "Sn", "Sn", "Sn", "Sn", "Sn", "Sn", "Sn", "Sn", "Sn", "Sn", "Sn", "Sn", "Sn", "Sn", "Sn", "Sn", "Sn", "Sn", "Sn", "Sn", "Sn", "Sn", "Sn", "Sn", "Sn", "Sn", "Sn", "Sn", "Sn", "Sn", "Sn", "Sn", "Sn", "Sn", "Sn", "Sn", "Sn", "Sn", "Sn", "Sn", "Sn", "Sn", "Sn", "Sn", "Sn", "Sn", "Sn", "Sn", "Sn", "Sn", "Sn", "Sn"], "positions_A": [[-16.186, -3.93, 25.204], [-16.184, -3.922, 22.775], [-16.181, -1.769, 26.367], [-16.174, -1.769, 21.59], [-18.056, -0.7, 25.193], [-18.059, -0.706, 22.761], [-18.053, 1.472, 26.341], [-18.057, 1.462, 21.596], [-19.931, 2.555, 25.189], [-19.928, 2.555, 22.759], [-19.933, 4.72, 26.348], [-19.935, 4.717, 21.584], [-14.305, -0.691, 25.204], [-14.308, -0.69, 22.775], [-14.304, 1.482, 26.345], [-14.301, 1.467, 21.592], [-16.18, 2.557, 25.179], [-16.179, 2.556, 22.746], [-16.183, 4.719, 26.343], [-16.187, 4.715, 21.563], [-18.058, 5.798, 25.183], [-18.054, 5.792, 22.75], [-18.064, 7.961, 26.351], [-18.058, 7.976, 21.618], [-12.429, 2.562, 25.182], [-12.429, 2.564, 22.75], [-12.436, 4.725, 26.343], [-12.428, 4.722, 21.566], [-14.311, 5.797, 25.174], [-14.311, 5.793, 22.739], [-14.309, 7.956, 26.35], [-14.316, 7.97, 21.597], [-16.185, 9.054, 25.209], [-16.179, 9.054, 22.782], [-16.18, 11.219, 26.367], [-16.179, 11.219, 21.614], [-8.679, 2.559, 25.188], [-8.676, 2.56, 22.757], [-8.689, 4.723, 26.348], [-8.673, 4.73, 21.597], [-10.561, 5.807, 25.182], [-10.563, 5.812, 22.748], [-10.557, 7.965, 26.355], [-10.558, 7.972, 21.575], [-12.434, 9.042, 25.196], [-12.431, 9.033, 22.765], [-12.428, 11.211, 26.35], [-12.436, 11.209, 21.614], [-14.306, 12.302, 25.204], [-14.305, 12.306, 22.776], [-14.306, 14.473, 26.35], [-14.303, 14.464, 21.596], [-9.235, -5.39, 18.257], [-9.04, -0.94, 18.224], [-8.809, 3.518, 18.224], [-4.802, -4.995, 18.242], [-4.589, -0.528, 18.24], [-4.325, 3.94, 18.24], [-4.115, 8.389, 18.217], [-0.147, -0.134, 18.229], [-6.135, 6.28, 17.878], [-5.923, 10.75, 17.894], [-1.886, 2.257, 17.869], [-11.056, -3.05, 17.885], [-10.839, 1.421, 17.89], [-10.571, 5.888, 17.87], [-6.61, -2.637, 17.889], [-6.356, 1.85, 17.878], [-8.08, -4.173, 15.721], [-7.846, 0.292, 15.721], [-7.611, 4.758, 15.721], [-3.627, -3.767, 15.721], [-3.392, 0.698, 15.721], [-3.158, 5.164, 15.721], [-2.923, 9.63, 15.721], [-8.314, -8.639, 15.721], [-5.001, 7.47, 15.183], [-1.017, -1.055, 15.183], [-10.158, -6.333, 15.183], [-9.924, -1.867, 15.183], [-9.689, 2.598, 15.183], [-5.704, -5.927, 15.183], [-5.47, -1.461, 15.183], [-5.236, 3.004, 15.183], [-7.019, -3.069, 12.973], [-6.784, 1.397, 12.973], [-6.55, 5.863, 12.973], [-2.565, -2.663, 12.973], [-2.331, 1.803, 12.973], [-2.097, 6.269, 12.973], [-11.238, 0.991, 12.973], [-7.253, -7.534, 12.973], [-3.94, 8.575, 12.42], [-9.331, -9.694, 12.42], [-9.097, -5.229, 12.42], [-8.862, -0.763, 12.42], [-8.628, 3.703, 12.42], [-4.643, -4.823, 12.42], [-4.409, -0.357, 12.42], [-4.174, 4.109, 12.42], [-5.958, -1.964, 10.199], [-5.723, 2.501, 10.199], [-5.489, 6.967, 10.199], [-1.504, -1.558, 10.199], [-1.27, 2.907, 10.199], [-10.411, -2.37, 10.199], [-10.177, 2.095, 10.199], [-6.192, -6.43, 10.199], [-2.879, 9.679, 9.66], [-8.27, -8.59, 9.66], [-8.036, -4.124, 9.66], [-7.801, 0.342, 9.66], [-7.567, 4.807, 9.66], [-3.582, -3.718, 9.66], [-3.348, 0.748, 9.66], [-3.113, 5.213, 9.66], [-4.896, -0.86, 7.529], [-4.662, 3.606, 7.529], [-4.428, 8.072, 7.529], [-0.443, -0.454, 7.529], [-9.584, -5.732, 7.529], [-9.35, -1.266, 7.529], [-9.116, 3.2, 7.529], [-5.131, -5.326, 7.529], [-11.193, 1.04, 7.114], [-7.209, -7.485, 7.114], [-6.974, -3.02, 7.114], [-6.74, 1.446, 7.114], [-6.506, 5.912, 7.114], [-2.521, -2.614, 7.114], [-2.286, 1.852, 7.114], [-2.052, 6.318, 7.114]]}}], "run_times": ["starting structure from the learned potential PET-MAD, 2 runs (116 to 132 atoms): 32 to 34 s each on 16 vCPUs (Intel Xeon).", "r²SCAN+rVV10 relaxation in our DFT code, 2 runs (116 to 132 atoms): 574 to 615 s each on 60 vCPUs (AMD EPYC).", "r²SCAN+rVV10 single point in our DFT code, 2 runs (116 to 132 atoms): 228 to 263 s each on 60 vCPUs (AMD EPYC).", "r²SCAN+rVV10 single points on the whole and its two parts in our DFT code, 2 runs (116 to 132 atoms): 208 to 322 s each on 60 vCPUs (AMD EPYC)."]}